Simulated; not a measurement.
{"series": "AlH(CH3)2F*, on the clean faces of conductors", "what_changes": "the face", "about": "These values are gathered from the members' own records, and the series may have further members that aren't given here. A pair of members is compared in the methods that have both. The methods disagree on it if two put it in opposite orders, each by more than any stated margin, and it's otherwise too close to tell if one is within that margin. Signs are counted likewise. A percentage is null where the mean size is within the margin. Agreement between methods doesn't show that they're right.", "quantities": [{"quantity": "the energy of Al(solid) + 2 CH4(g) + HF(g) → AlH(CH3)2F* + H2(g), in eV", "methods_and_checks": ["Plane-wave PAW DFT. rev-vdW-DF2 made the structures and vibrations, from starts that learned potentials proposed, and r²SCAN+rVV10, optB88-vdW and RPBE are single points on those structures. optB88-vdW is close kin to rev-vdW-DF2, so their agreement shows little, and RPBE has no dispersion, so it binds large fragments too weakly. A star marks what is adsorbed. Each fragment is alone in its cell on a clean face, where a film that grows is crowded and rough. Energies are electronic, with no zero-point energy unless they say so. Against 9 binding energies of H, O and small molecules on Ru, Rh and Ir, derived from measurements, the mean absolute error was 0.33 eV (29% of the mean size) in rev-vdW-DF2, 0.49 (43%) in r²SCAN+rVV10, 0.33 (29%) in optB88-vdW and 0.29 (25%) in RPBE. In rev-vdW-DF2, all of them were too strong. RPBE's error is mostly that of NH₃ and two alkanes, which it binds too weakly or not at all. In rev-vdW-DF2, 7 differences between them of over 0.2 eV (0.61 on average) were 25% off, and 100% had the right sign. So rev-vdW-DF2 missed our pass mark (0.2 eV and 25%, with differences under 50% off and 85% right in sign). Trends between faces are barely tested. No measured case had a halogen, a precursor or a large ligand, or was on Mo or a compound. In all 26 whole reactions that were checked against tabulated enthalpies (of metal halides, carbonyls and RuO₄), all four methods put the way from the gaseous precursor to the film too far uphill, by a mean 1.6 to 1.9 eV a molecule (47% to 57% of the mean size). Their spread doesn't show this error, and how it's shared among the steps is unknown."], "members": [{"member": "Al₃Ta(110)", "rev-vdW-DF2": -1.82, "r²SCAN+rVV10": -1.88, "optB88-vdW": -2.2, "RPBE": -1.05}, {"member": "Al₃Ti(110)", "rev-vdW-DF2": -1.53, "r²SCAN+rVV10": -1.58, "optB88-vdW": -1.91, "RPBE": -0.76}, {"member": "IrAl(110)", "note": "In DFT 2 of its 5 starts didn't stay whole, and the lowest of those became Al(CH3)2F* + H*, so this minimum may be a high and short-lived one, whose energy is no guide to how strongly the face binds it.", "rev-vdW-DF2": -2.69, "r²SCAN+rVV10": -3.11, "optB88-vdW": -2.83, "RPBE": -1.48}, {"member": "RhAl(110)", "note": "It is 0.33 eV higher in rev-vdW-DF2 in the lowest pose found with no bond past the usual limit. In DFT 4 of its 8 starts didn't stay whole, and the lowest of those became Al(CH3)2F* + H*, so this minimum may be a high and short-lived one, whose energy is no guide to how strongly the face binds it.", "rev-vdW-DF2": -2.31, "r²SCAN+rVV10": -2.65, "optB88-vdW": -2.45, "RPBE": -1.06}, {"member": "RuAl(100)", "rev-vdW-DF2": -2.52, "r²SCAN+rVV10": -2.74, "optB88-vdW": -2.78, "RPBE": -1.42}, {"member": "RuAl(110)", "rev-vdW-DF2": -1.89, "r²SCAN+rVV10": -2.2, "optB88-vdW": -2.06, "RPBE": -0.66}, {"member": "γ-TiAl(110)", "note": "In DFT 5 of its 9 starts didn't stay whole, and the lowest of those became Al(CH3)F* + CH3* + H*, so this minimum may be a high and short-lived one, whose energy is no guide to how strongly the face binds it.", "rev-vdW-DF2": -1.53, "r²SCAN+rVV10": -1.59, "optB88-vdW": -1.91, "RPBE": -0.82}]}]}